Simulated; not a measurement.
{"formula": "Fr5AgO2Te", "space_group": "P4/mmm", "property": "electric field gradients and quadrupole couplings", "method": {"name": "r²SCAN+rVV10", "program": "dft", "known_error": "In our tests on 74 crystals, 83 quadrupole couplings of various elements lay typically 10% from the measured ones, and within 25% four times in five, though small ones can be far off."}, "notes": ["The gradients are for atoms at rest. Vzz is the tensor's principal value of largest size. A coupling is the size of eQVzz/h, for the isotope's tabulated quadrupole moment Q (Stone, IAEA, INDC(NDS)-0833, 2021). A site's number counts its element's sites in the structure's order.", "Spin–orbit coupling is left out, which can move the gradients at and beside Te. In our tests it moved some heavy elements' by next to nothing, and Bi's in Bi₂Se₃ by over half.", "We haven't compared a gradient at Fr1 and Fr2 with measurement, so the known error doesn't cover it.", "The remaining notes are on the crystal's structure and ground state.", "Nearly all the compounds of Fr from which the hull is built are copies of like elements' compounds, so a missing competing phase is likelier than usual.", "r²SCAN+rVV10 puts Cu's and Ag's filled d levels too high, so such a compound's gap is typically 0.6 to 1.1 eV too narrow, and can close."], "structure": {"cell": {"a": 6.039, "c": 9.945}, "sites": [["Fr", "1a", 0, 0, 0], ["Fr", "4i", 0, 0.5, 0.2688], ["Ag", "1b", 0, 0, 0.5], ["O", "2g", 0, 0, 0.298], ["Te", "1c", 0.5, 0.5, 0]], "relaxed_in": "r²SCAN+rVV10", "starting_structure": "a guess, made by putting other elements into another crystal's structure, with its cell estimated from like compounds, by learned potentials and a fit to DFT's volumes"}, "values": {"sites": {"Fr1": {"Vzz_1e21_V_per_m2": -38.8, "asymmetry": 0.0}, "Fr2": {"Vzz_1e21_V_per_m2": -48.6, "asymmetry": 0.04}, "Ag": {"Vzz_1e21_V_per_m2": -27.4, "asymmetry": 0.0}, "O": {"Vzz_1e21_V_per_m2": 8.94, "asymmetry": 0.0, "Vzz_axis": "along c (towards a neighbouring Ag)", "isotope": "17O", "quadrupole_coupling_size_MHz": 5.53, "highest_NQR_line_MHz": 1.66}, "Te": {"Vzz_1e21_V_per_m2": 0.37, "asymmetry": 0.0}}}, "ground_state": {"method": "r²SCAN+rVV10", "program": "dft", "energy_above_hull_meV_per_atom": 27, "magnetic_order": "none"}, "notes_on_the_results": {"notes": ["By Löwdin's projections, O's p orbital along the axis of Vzz holds 1.61 electrons, and the two across it 1.85 each on average. These counts move charge from anions to cations, so they compare only between sites with like neighbours, and to about 0.03 electron. In our tests such counts followed large changes of a gradient, but not always those of about 10%."]}, "run_times": {"this_property": ["r²SCAN+rVV10 single point with electric field gradients (9 atoms, 100 k-points): 17 s on 4 vCPUs (AMD EPYC).", "r²SCAN+rVV10 single point (9 atoms, 100 k-points): 56 s on 4 vCPUs (Intel Xeon).", "Together these used 4.9 vCPU-minutes."]}}